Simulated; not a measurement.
{"series": "Wet etching of SiH₃–OSiH₃, with 3 further water molecules", "what_changes": "the etchant", "about": "These values are gathered from the members' own records, and the series may have further members that aren't given here. A pair of members is compared in the methods that have both. The methods disagree on it if two put it in opposite orders, each by more than any stated margin, and it's otherwise too close to tell if one is within that margin. Signs are counted likewise. A percentage is null where the mean size is within the margin. Agreement between methods doesn't show that they're right.", "quantities": [{"quantity": "the free-energy barrier at 25 °C, in kJ/mol, as the largest rise from the separate reactants, their complex or an intermediate", "methods_and_checks": ["Each cluster is a free molecule, whose name gives the bond that breaks after a dash, or as atoms 1 and 2 of its SMILES, and one step's rate isn't a film's etch rate. The functionals' values are def2-TZVPD single points by PySCF 2.15.1, in SMD water unless another continuum is named, on B3LYP-D4's structures, which a learned potential proposed, and with B3LYP-D4's vibrations. Any CCSD(T) is Psi4 1.11's DLPNO, with MP2's correction to the basis limit and ωB97M-V's solvation. The separate reactants are the cluster alone, and the etchant with its waters, each at 1 mol/L but for water, which is pure. Every method's barrier is along the path whose top is the lowest found by ωB97M-V, though it may start from a minimum beside that path, and every method's highest free energy is on that same path, which needn't be the lowest by the other methods. These calculations missed their check against measurements. ωB97M-V's barriers are 13 kJ/mol (17%) off on average for molecules in water, and order 49 of 53 clearly different pairs rightly, but its differences are about as far off as the measured ones are large. Against films' etch rates it's 27 kJ/mol (30%) off for Si, Ge and their compounds, and 44 (54%) too low for metals' oxides. It orders only 24 of 35 clear pairs of films rightly, and wrongly makes nitride faster than silica in dilute HF, and Ge slower than Si in H₂O₂.", {"for": ["OH⁻", "H₃O⁺ (hydrolysis)", "water, helped by H₃PO₄"], "about": "Water's own path also runs in such a bath, so a barrier above water's doesn't mean that this etchant slows the step."}, {"for": ["H₃O⁺ (hydrolysis)"], "about": "H₃O⁺ has to stay beside the bond, and one of its own few waters attacks, so its barrier is probably higher than in a bath. "}, {"for": ["HF with H₃O⁺"], "about": "The etchant's parts start together, and the cost of bringing them together from a dilute bath is left out."}], "members": [{"member": "water", "note": "Associative.", "ωB97M-V": 88.2, "PBE0-D3(BJ)": 79.4, "r²SCAN-D4": 73.2, "LC-ωPBE-D3(BJ)": 84.4, "CCSD(T)": 101.7, "ωB97M-V in C-PCM": 96.4}, {"member": "OH⁻", "note": "Associative.", "ωB97M-V": 32.0, "PBE0-D3(BJ)": 30.7, "r²SCAN-D4": 28.4, "LC-ωPBE-D3(BJ)": 33.8, "CCSD(T)": 38.3, "ωB97M-V in C-PCM": 30.6}, {"member": "H₃O⁺ (hydrolysis)", "note": "Associative.", "PBE0-D3(BJ)": 71.5, "r²SCAN-D4": 71.6, "LC-ωPBE-D3(BJ)": 73.8, "CCSD(T)": 78.3, "ωB97M-V in C-PCM": 82.3}, {"member": "HF", "note": "Associative.", "ωB97M-V": 52.5, "PBE0-D3(BJ)": 51.0, "r²SCAN-D4": 45.7, "LC-ωPBE-D3(BJ)": 52.1, "CCSD(T)": 64.6, "ωB97M-V in C-PCM": 62.7}, {"member": "F⁻", "note": "Associative. Its record lists a doubt.", "ωB97M-V": 68.2, "PBE0-D3(BJ)": 66.7, "r²SCAN-D4": 61.4, "LC-ωPBE-D3(BJ)": 75.0, "CCSD(T)": 69.0, "ωB97M-V in C-PCM": 67.0}, {"member": "HF₂⁻", "note": "Associative.", "ωB97M-V": 70.4, "PBE0-D3(BJ)": 71.3, "r²SCAN-D4": 62.6, "LC-ωPBE-D3(BJ)": 74.0, "CCSD(T)": 82.4, "ωB97M-V in C-PCM": 68.5}, {"member": "HF with H₃O⁺", "note": "Associative. Its zero leaves out the coming together of HF and H₃O⁺ from a dilute bath, whose free energy is +21 kJ/mol by ωB97M-V at 1 mol/L, from three waters round each.", "ωB97M-V": 55.2, "PBE0-D3(BJ)": 55.3, "r²SCAN-D4": 54.4, "LC-ωPBE-D3(BJ)": 55.8, "CCSD(T)": 62.2, "ωB97M-V in C-PCM": 65.8}, {"member": "H₃PO₄", "note": "Direct. Its record lists a doubt.", "ωB97M-V": 62.3, "PBE0-D3(BJ)": 55.7, "r²SCAN-D4": 52.3, "LC-ωPBE-D3(BJ)": 59.1, "ωB97M-V in C-PCM": 68.7}, {"member": "water, helped by H₃PO₄", "note": "Direct.", "ωB97M-V": 76.9, "PBE0-D3(BJ)": 70.1, "r²SCAN-D4": 69.9, "LC-ωPBE-D3(BJ)": 71.3, "ωB97M-V in C-PCM": 85.0}]}, {"quantity": "the path's highest free energy above the separate reactants at 25 °C, in kJ/mol", "methods_and_checks": ["Each cluster is a free molecule, whose name gives the bond that breaks after a dash, or as atoms 1 and 2 of its SMILES, and one step's rate isn't a film's etch rate. The functionals' values are def2-TZVPD single points by PySCF 2.15.1, in SMD water unless another continuum is named, on B3LYP-D4's structures, which a learned potential proposed, and with B3LYP-D4's vibrations. Any CCSD(T) is Psi4 1.11's DLPNO, with MP2's correction to the basis limit and ωB97M-V's solvation. The separate reactants are the cluster alone, and the etchant with its waters, each at 1 mol/L but for water, which is pure. Every method's barrier is along the path whose top is the lowest found by ωB97M-V, though it may start from a minimum beside that path, and every method's highest free energy is on that same path, which needn't be the lowest by the other methods. These calculations missed their check against measurements. ωB97M-V's barriers are 13 kJ/mol (17%) off on average for molecules in water, and order 49 of 53 clearly different pairs rightly, but its differences are about as far off as the measured ones are large. Against films' etch rates it's 27 kJ/mol (30%) off for Si, Ge and their compounds, and 44 (54%) too low for metals' oxides. It orders only 24 of 35 clear pairs of films rightly, and wrongly makes nitride faster than silica in dilute HF, and Ge slower than Si in H₂O₂.", {"for": ["OH⁻", "H₃O⁺ (hydrolysis)", "water, helped by H₃PO₄"], "about": "Water's own path also runs in such a bath, so a barrier above water's doesn't mean that this etchant slows the step."}, {"for": ["H₃O⁺ (hydrolysis)"], "about": "H₃O⁺ has to stay beside the bond, and one of its own few waters attacks, so its barrier is probably higher than in a bath. "}, {"for": ["HF with H₃O⁺"], "about": "The etchant's parts start together, and the cost of bringing them together from a dilute bath is left out."}], "members": [{"member": "water", "ωB97M-V": 88.2, "PBE0-D3(BJ)": 79.4, "r²SCAN-D4": 73.2, "LC-ωPBE-D3(BJ)": 84.4, "CCSD(T)": 101.7, "ωB97M-V in C-PCM": 96.4}, {"member": "OH⁻", "ωB97M-V": 32.0, "PBE0-D3(BJ)": 30.7, "r²SCAN-D4": 28.4, "LC-ωPBE-D3(BJ)": 33.8, "CCSD(T)": 38.3, "ωB97M-V in C-PCM": 30.6}, {"member": "H₃O⁺ (hydrolysis)", "PBE0-D3(BJ)": 71.5, "r²SCAN-D4": 71.6, "LC-ωPBE-D3(BJ)": 73.8, "CCSD(T)": 78.3, "ωB97M-V in C-PCM": 82.3}, {"member": "HF", "ωB97M-V": 52.5, "PBE0-D3(BJ)": 51.0, "r²SCAN-D4": 45.7, "LC-ωPBE-D3(BJ)": 52.1, "CCSD(T)": 64.6, "ωB97M-V in C-PCM": 62.7}, {"member": "F⁻", "ωB97M-V": 68.2, "PBE0-D3(BJ)": 66.7, "r²SCAN-D4": 61.4, "LC-ωPBE-D3(BJ)": 75.0, "CCSD(T)": 69.0, "ωB97M-V in C-PCM": 67.0}, {"member": "HF₂⁻", "ωB97M-V": 70.4, "PBE0-D3(BJ)": 71.3, "r²SCAN-D4": 62.6, "LC-ωPBE-D3(BJ)": 74.0, "CCSD(T)": 82.4, "ωB97M-V in C-PCM": 68.5}, {"member": "HF with H₃O⁺", "ωB97M-V": 55.2, "PBE0-D3(BJ)": 55.3, "r²SCAN-D4": 54.4, "LC-ωPBE-D3(BJ)": 55.8, "CCSD(T)": 62.2, "ωB97M-V in C-PCM": 65.8}, {"member": "H₃PO₄", "ωB97M-V": 62.3, "PBE0-D3(BJ)": 55.7, "r²SCAN-D4": 52.3, "LC-ωPBE-D3(BJ)": 59.1, "ωB97M-V in C-PCM": 68.7}, {"member": "water, helped by H₃PO₄", "ωB97M-V": 76.9, "PBE0-D3(BJ)": 70.1, "r²SCAN-D4": 69.9, "LC-ωPBE-D3(BJ)": 71.3, "ωB97M-V in C-PCM": 85.0}]}, {"quantity": "the free energy of the whole reaction with the neutral reagent, between separate molecules with no explicit water at 25 °C, in kJ/mol", "methods_and_checks": ["Each cluster is a free molecule, whose name gives the bond that breaks after a dash, or as atoms 1 and 2 of its SMILES, and one step's rate isn't a film's etch rate. The functionals' values are def2-TZVPD single points by PySCF 2.15.1, in SMD water unless another continuum is named, on B3LYP-D4's structures, which a learned potential proposed, and with B3LYP-D4's vibrations. Any CCSD(T) is Psi4 1.11's DLPNO, with MP2's correction to the basis limit and ωB97M-V's solvation. The separate reactants are the cluster alone, and the etchant with its waters, each at 1 mol/L but for water, which is pure.", "Against eight measured equilibria, ωB97M-V's net reactions are 28 kJ/mol (109%) too favourable for the four in which HF replaces a borate's OH, and 6 (47%) off on average for the rest.", {"for": ["HF"], "about": "Against the NBS tables (Wagman et al., J. Phys. Chem. Ref. Data 11, Suppl. 2, 1982), ωB97M-V in SMD hydrates a lone HF 14 kJ/mol (43%) too weakly, and a water 4 kJ/mol (16%) too strongly, which by itself makes the side with HF too high."}], "members": [{"member": "water", "ωB97M-V": 6.2, "PBE0-D3(BJ)": 6.6, "r²SCAN-D4": 5.5, "LC-ωPBE-D3(BJ)": 7.9, "CCSD(T)": 8.7, "ωB97M-V in C-PCM": 7.0}, {"member": "HF", "ωB97M-V": -26.1, "PBE0-D3(BJ)": -23.7, "r²SCAN-D4": -27.6, "LC-ωPBE-D3(BJ)": -23.4, "CCSD(T)": -24.0, "ωB97M-V in C-PCM": -22.6}, {"member": "H₃PO₄", "ωB97M-V": 8.7, "PBE0-D3(BJ)": 8.9, "r²SCAN-D4": 10.3, "LC-ωPBE-D3(BJ)": 8.0, "CCSD(T)": 8.5, "ωB97M-V in C-PCM": 10.6}], "agreement": {"margin": 4.0, "all methods": {"on_each_member's_sign": {"agree": 3, "disagree": 0}, "on_each_pair's_order": {"agree": 2, "disagree": 0, "too_close_to_tell": 1}}, "PBE0-D3(BJ) against ωB97M-V": {"on_each_member's_sign": {"agree": 3, "disagree": 0}, "on_each_pair's_order": {"agree": 2, "disagree": 0, "too_close_to_tell": 1}, "mean_difference": 1.0, "mean_absolute_difference_as_percent_of_the_mean_size": 7.3, "mean_absolute_difference_in_changes_between_members_as_percent_of_their_mean_size": 6.3}, "r²SCAN-D4 against ωB97M-V": {"on_each_member's_sign": {"agree": 3, "disagree": 0}, "on_each_pair's_order": {"agree": 2, "disagree": 0, "too_close_to_tell": 1}, "mean_difference": -0.2, "mean_absolute_difference_as_percent_of_the_mean_size": 9.3, "mean_absolute_difference_in_changes_between_members_as_percent_of_their_mean_size": 8.9}, "LC-ωPBE-D3(BJ) against ωB97M-V": {"on_each_member's_sign": {"agree": 3, "disagree": 0}, "on_each_pair's_order": {"agree": 2, "disagree": 0, "too_close_to_tell": 1}, "mean_difference": 1.23, "mean_absolute_difference_as_percent_of_the_mean_size": 12.4, "mean_absolute_difference_in_changes_between_members_as_percent_of_their_mean_size": 9.8}, "CCSD(T) against ωB97M-V": {"on_each_member's_sign": {"agree": 3, "disagree": 0}, "on_each_pair's_order": {"agree": 2, "disagree": 0, "too_close_to_tell": 1}, "mean_difference": 1.47, "mean_absolute_difference_as_percent_of_the_mean_size": 11.7, "mean_absolute_difference_in_changes_between_members_as_percent_of_their_mean_size": 7.8}, "ωB97M-V in C-PCM against ωB97M-V": {"on_each_member's_sign": {"agree": 3, "disagree": 0}, "on_each_pair's_order": {"agree": 2, "disagree": 0, "too_close_to_tell": 1}, "mean_difference": 2.07, "mean_absolute_difference_as_percent_of_the_mean_size": 15.1, "mean_absolute_difference_in_changes_between_members_as_percent_of_their_mean_size": 7.8}}}]}